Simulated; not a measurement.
{"formula": "SrCaAs2", "space_group": "P-62m", "property": "phonon spectrum", "method": {"name": "harmonic phonons by finite displacements in r²SCAN+rVV10", "program": "The DFT code for the forces and phonopy 4.13 for the interpolation, with our own scripts for the force constants and sums", "known_error": "In our tests of r²SCAN on insulators without moments, the highest optical frequency at Γ, without any longitudinal shift, was typically 1.3% from the measured one (91 crystals) and the entropy at 298 K 1.2% (62), with nine in ten within about 6 and 4%, but one soft polar mode was 30% too low."}, "notes": ["The force constants are from frozen waves at 4 distinct wavevectors, on a superlattice that is at least 12 Å across.", "The LO–TO splitting is from Born charges and ε∞ found by perturbation theory with r²SCAN.", "The sums over the modes are given whether or not the crystal survives to each temperature, and leave out anharmonicity and thermal expansion.", "An instability between the calculated wavevectors could be missed, as could a weak one to a uniform strain.", "The Debye temperature is that of a Debye spectrum with the same mean frequency, and can lie far from the usual one, which rests on the sound waves.", "The dispersion's lines are in the reciprocal axes of the conventional cell, and run from Γ up to the wave that doubles the primitive cell. A point with * is interpolated, which is least sure for the lowest branches, and can make a real mode imaginary. At ζ = 0 the longitudinal modes have their shift for that direction."], "caution": "The crystal's structure or ground state is in some doubt; see the notes after the results.", "structure": {"cell": {"a": 8.027, "c": 6.083}, "sites": [["Sr", "3f", 0.3544, 0, 0], ["Ca", "3g", 0.6856, 0, 0.5], ["As", "2e", 0, 0, 0.2118], ["As", "4h", "1/3", "2/3", 0.2946]], "relaxed_in": "r²SCAN+rVV10", "starting_structure": "a calculated one, made by putting other elements into a structure from the Materials Project or the Crystallography Open Database and relaxing it with the learned potential PET-OMat"}, "values": {"has_imaginary_modes": false, "highest_frequency_cm-1": 249, "optical_frequencies_at_gamma_cm-1": [92, 97, 98, 98, 105, 105, 105, 105, 113, 116, 119, 119, 122, 122, 138, 138, 140, 140, 140, 164, 164, 165, 165, 189, 189, 189, 197, 200, 200, 202, 218, 241, 242], "frequencies_at_zone_boundary_cm-1": {"M": [60, 61, 62, 62, 69, 83, 94, 98, 109, 109, 110, 114, 116, 119, 123, 129, 130, 130, 134, 136, 136, 139, 142, 156, 171, 176, 181, 190, 196, 199, 202, 217, 222, 231, 242, 243], "L": [66, 75, 76, 77, 80, 84, 89, 93, 96, 102, 103, 104, 124, 125, 131, 132, 138, 142, 147, 150, 153, 153, 156, 162, 177, 178, 184, 189, 190, 194, 196, 203, 204, 218, 246, 247], "A": [68, 68, 80, 80, 81, 97, 97, 99, 99, 102, 102, 120, 120, 131, 132, 132, 137, 139, 139, 145, 145, 148, 153, 153, 183, 183, 184, 188, 189, 193, 193, 201, 201, 224, 245, 249]}, "dispersion_cm-1": {"(ζ, 0, 0)": {"ζ = 0": [0, 0, 0, 92, 97, 98, 98, 105, 105, 105, 105, 113, 116, 119, 119, 122, 122, 138, 138, 140, 140, 143, 164, 165, 165, 165, 189, 189, 193, 197, 200, 202, 218, 237, 241, 242], "ζ = 1/4*": [31, 33, 53, 83, 85, 87, 91, 104, 106, 108, 110, 114, 118, 118, 119, 125, 127, 134, 136, 138, 138, 140, 156, 160, 168, 169, 189, 191, 194, 196, 201, 210, 220, 234, 242, 242], "ζ = 1/2": [60, 61, 62, 62, 69, 83, 94, 98, 109, 109, 110, 114, 116, 119, 123, 129, 130, 130, 134, 136, 136, 139, 142, 156, 171, 176, 181, 190, 196, 199, 202, 217, 222, 231, 242, 243]}, "(ζ, ζ, 0)": {"ζ = 0": [0, 0, 0, 92, 97, 98, 98, 105, 105, 105, 105, 113, 116, 119, 119, 122, 122, 138, 138, 140, 140, 143, 164, 165, 165, 165, 189, 189, 193, 197, 200, 202, 218, 237, 241, 242], "ζ = 1/3*": [58, 58, 59, 69, 69, 69, 108, 110, 110, 112, 112, 112, 117, 118, 118, 130, 130, 131, 132, 132, 135, 135, 146, 146, 174, 174, 179, 195, 195, 200, 201, 220, 220, 230, 242, 242], "ζ = 1/2": [60, 61, 62, 62, 69, 83, 94, 98, 109, 109, 110, 114, 116, 119, 123, 129, 130, 130, 134, 136, 136, 139, 142, 156, 171, 176, 181, 190, 196, 199, 202, 217, 222, 231, 242, 243]}, "(0, 0, ζ)": {"ζ = 0": [0, 0, 0, 92, 97, 98, 98, 105, 105, 105, 105, 113, 116, 119, 119, 122, 122, 138, 138, 140, 140, 164, 164, 165, 165, 165, 189, 189, 189, 200, 200, 202, 204, 218, 241, 242], "ζ = 1/4*": [40, 40, 63, 86, 97, 97, 99, 99, 100, 100, 103, 116, 120, 120, 126, 126, 134, 138, 138, 145, 145, 153, 153, 158, 177, 177, 186, 191, 191, 194, 199, 200, 200, 220, 244, 245], "ζ = 1/2": [68, 68, 80, 80, 81, 97, 97, 99, 99, 102, 102, 120, 120, 131, 132, 132, 137, 139, 139, 145, 145, 148, 153, 153, 183, 183, 184, 188, 189, 193, 193, 201, 201, 224, 245, 249]}}, "density_of_states": {"bin_width_cm-1": 20, "percent_of_modes": [0, 1, 2, 8, 11, 15, 15, 14, 5, 13, 7, 2, 6]}, "mean_frequency_cm-1": 143, "mean_frequency_by_element_cm-1": {"Sr": 121, "Ca": 174, "As": 138}, "debye_temperature_of_the_mean_frequency_K": 274, "widest_gap_cm-1": 0, "zero_point_energy_meV_per_atom": 26.5, "vibrational_free_energy_meV_per_atom": {"50 K": 26, "100 K": 22, "200 K": 0, "298 K": -33, "600 K": -177, "1000 K": -428}, "vibrational_entropy_J_per_K_mol_atoms": {"50 K": 3.9, "100 K": 13.1, "200 K": 27.3, "298 K": 36.7, "600 K": 53.7, "1000 K": 66.3}, "isochoric_heat_capacity_J_per_K_mol_atoms": {"50 K": 8.6, "100 K": 17.6, "200 K": 22.7, "298 K": 23.9, "600 K": 24.7, "1000 K": 24.8}, "isochoric_specific_heat_at_298_K_J_per_g_K": 0.344, "mean_on_site_force_constant_N_per_m": {"Sr": 84, "Ca": 75, "As": 97}, "rms_displacement_along_one_axis_at_298_K_Å": {"Sr": 0.094, "Ca": 0.097, "As": 0.096}, "rms_displacement_along_one_axis_at_0_K_Å": {"Sr": 0.043, "Ca": 0.052, "As": 0.044}, "rms_displacement_by_axis_at_298_K_Å": {"Sr": {"c": 0.094, "perpendicular to c": 0.095}, "Ca": {"c": 0.098, "perpendicular to c": 0.096}, "As": {"c": 0.091, "perpendicular to c": 0.098}}}, "ground_state": {"method": "r²SCAN+rVV10", "program": "dft", "energy_above_hull_meV_per_atom": 9, "magnetic_order": "none"}, "notes_on_the_results": {"notes": ["The optical frequencies at Γ are without the shift of the longitudinal modes, which takes none above the highest.", "The zone's boundary is listed only where a wave doubles the cell. The softest mode there has 54% of its kinetic energy on As, 36% on Sr and 10% on Ca, and moves the atoms mostly perpendicular to c.", "The spectrum has no gap wider than 6 cm⁻¹.", "The remaining notes are on the crystal's structure and ground state.", "The crystal lies 9 meV per atom above another structure of this formula, one from our own calculations in space group P6_3/mmc.", "In r²SCAN+rVV10, a gap as narrow as this crystal's is often half the real one, or less."]}, "run_times": {"this_property": ["r²SCAN+rVV10 single point (12 atoms, 288 k-points): 44 s on 4 vCPUs (AMD EPYC).", "r²SCAN+rVV10 single point, 33 runs: from 35 s (12 atoms, 288 k-points) to 99 s (24 atoms, 144 k-points) on 16 vCPUs (AMD EPYC), summing to 36 min.", "r²SCAN DFPT permittivity and Born charges with their ground state (12 atoms, 80 k-points, 288-point k-mesh for the density and further k-points of its own for the field's response): 2.0 min on 16 vCPUs (AMD EPYC).", "phonopy, phonon spectrum and thermal properties from given force constants (12 atoms): 3 s on 4 vCPUs (AMD EPYC).", "phonopy, phonon density of states from given force constants (12 atoms): 2 s on 4 vCPUs (AMD EPYC).", "phonopy, phonon dispersion from given force constants (12 atoms): 2 s on 4 vCPUs (AMD EPYC).", "Together these used 10 vCPU-hours."]}}